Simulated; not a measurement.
{"series": "A free film of a compound in the phase α-PbO₂-type (Pbcn) with (001) faces, 10 layers of cations thick, at its crystal's own lattice, bare", "what_changes": "the compound", "about": "These values are gathered from the members' own records, and the series may have further members that aren't given here. A pair of members is compared in the methods that have both. The methods disagree on it if two put it in opposite orders, each by more than any stated margin, and it's otherwise too close to tell if one is within that margin. Signs are counted likewise. A percentage is null where the mean size is within the margin. Agreement between methods doesn't show that they're right.", "quantities": [{"quantity": "the mean surface energy of its two faces, in J/m²", "methods_and_checks": ["Single points, in VASP unless another code is named, on r²SCAN+rVV10 structures that the learned potential PET-MAD searched, at 0 K with static nuclei. One-shot HSE06 is HSE06's energy and levels on r²SCAN+rVV10's orbitals, without self-consistency. r²SCAN+rVV10's bare surface energies, as means over Wulff shapes, against 17 measured on oxides, nearly all by calorimetry on powders: 28% off on average (our mark is 25%), and 7 are too large in size; the changes between them are 79% off (mark 50%), and 37 of 49 go the right way. This missed our marks. The measurements disagree too: monoclinic ZrO2 has 3.45 J/m² by its heat of solution (Radha et al., 2009), and 1.93 by that of adsorbing water (Drazin and Castro, 2015). r²SCAN+rVV10's shifts of the outer atoms, against 18 from diffraction on TiO2, Al2O3, MgO and ZnO: 64% off on average (our mark is 40%), and 12 are too large in size; 16 of 18 have the right sign. This missed our marks. A search with twice the effort, from another seed, found a lower form, by over 0.02 J/m², in 0 of 40 bare films that keep their phase. The largest gain was 0.00 J/m², or 0% of their mean surface energy. The records give the forms so found, but a film with no such start may have missed as much."], "members": [{"member": "TiO2", "r²SCAN+rVV10": 1.553, "r²SCAN": 1.315, "PBEsol": 1.203, "LDA": 1.446, "one-shot HSE06": 1.168}, {"member": "SnO2", "r²SCAN+rVV10": 1.895, "r²SCAN": 1.661, "PBEsol": 1.51, "LDA": 1.771, "one-shot HSE06": 1.555}, {"member": "GeO2", "r²SCAN+rVV10": 1.726, "r²SCAN": 1.422, "PBEsol": 1.227, "LDA": 1.568, "one-shot HSE06": 1.211}], "agreement": {"margin": 0.02, "all methods": {"on_each_member's_sign": {"agree": 3, "disagree": 0}, "on_each_pair's_order": {"agree": 3, "disagree": 0}}, "r²SCAN against r²SCAN+rVV10": {"on_each_member's_sign": {"agree": 3, "disagree": 0}, "on_each_pair's_order": {"agree": 3, "disagree": 0}, "mean_difference": -0.259, "mean_absolute_difference_as_percent_of_the_mean_size": 15.0, "mean_absolute_difference_in_changes_between_members_as_percent_of_their_mean_size": 20.5}, "PBEsol against r²SCAN+rVV10": {"on_each_member's_sign": {"agree": 3, "disagree": 0}, "on_each_pair's_order": {"agree": 3, "disagree": 0}, "mean_difference": -0.411, "mean_absolute_difference_as_percent_of_the_mean_size": 23.9, "mean_absolute_difference_in_changes_between_members_as_percent_of_their_mean_size": 43.6}, "LDA against r²SCAN+rVV10": {"on_each_member's_sign": {"agree": 3, "disagree": 0}, "on_each_pair's_order": {"agree": 3, "disagree": 0}, "mean_difference": -0.13, "mean_absolute_difference_as_percent_of_the_mean_size": 7.5, "mean_absolute_difference_in_changes_between_members_as_percent_of_their_mean_size": 14.9}, "one-shot HSE06 against r²SCAN+rVV10": {"on_each_member's_sign": {"agree": 3, "disagree": 0}, "on_each_pair's_order": {"agree": 3, "disagree": 0}, "mean_difference": -0.413, "mean_absolute_difference_as_percent_of_the_mean_size": 24.0, "mean_absolute_difference_in_changes_between_members_as_percent_of_their_mean_size": 51.2}}}, {"quantity": "the film's energy over the compound's usual crystal, in meV per cation", "methods_and_checks": ["Single points, in VASP unless another code is named, on r²SCAN+rVV10 structures that the learned potential PET-MAD searched, at 0 K with static nuclei. One-shot HSE06 is HSE06's energy and levels on r²SCAN+rVV10's orbitals, without self-consistency. r²SCAN+rVV10's bare surface energies, as means over Wulff shapes, against 17 measured on oxides, nearly all by calorimetry on powders: 28% off on average (our mark is 25%), and 7 are too large in size; the changes between them are 79% off (mark 50%), and 37 of 49 go the right way. This missed our marks. The measurements disagree too: monoclinic ZrO2 has 3.45 J/m² by its heat of solution (Radha et al., 2009), and 1.93 by that of adsorbing water (Drazin and Castro, 2015). r²SCAN+rVV10's shifts of the outer atoms, against 18 from diffraction on TiO2, Al2O3, MgO and ZnO: 64% off on average (our mark is 40%), and 12 are too large in size; 16 of 18 have the right sign. This missed our marks. A search with twice the effort, from another seed, found a lower form, by over 0.02 J/m², in 0 of 40 bare films that keep their phase. The largest gain was 0.00 J/m², or 0% of their mean surface energy. The records give the forms so found, but a film with no such start may have missed as much."], "members": [{"member": "TiO2", "r²SCAN+rVV10": 215.0, "r²SCAN": 185.1, "PBEsol": 164.2, "LDA": 196.7, "one-shot HSE06": 173.0}, {"member": "SnO2", "r²SCAN+rVV10": 361.5, "r²SCAN": 330.9, "PBEsol": 297.5, "LDA": 336.0, "one-shot HSE06": 322.2}, {"member": "GeO2", "r²SCAN+rVV10": 346.6, "r²SCAN": 312.3, "PBEsol": 273.6, "LDA": 315.7, "one-shot HSE06": 288.2}], "agreement": {"margin": 3.0, "all methods": {"on_each_member's_sign": {"agree": 3, "disagree": 0}, "on_each_pair's_order": {"agree": 3, "disagree": 0}}, "r²SCAN against r²SCAN+rVV10": {"on_each_member's_sign": {"agree": 3, "disagree": 0}, "on_each_pair's_order": {"agree": 3, "disagree": 0}, "mean_difference": -31.6, "mean_absolute_difference_as_percent_of_the_mean_size": 10.3, "mean_absolute_difference_in_changes_between_members_as_percent_of_their_mean_size": 3.0}, "PBEsol against r²SCAN+rVV10": {"on_each_member's_sign": {"agree": 3, "disagree": 0}, "on_each_pair's_order": {"agree": 3, "disagree": 0}, "mean_difference": -62.6, "mean_absolute_difference_as_percent_of_the_mean_size": 20.3, "mean_absolute_difference_in_changes_between_members_as_percent_of_their_mean_size": 15.2}, "LDA against r²SCAN+rVV10": {"on_each_member's_sign": {"agree": 3, "disagree": 0}, "on_each_pair's_order": {"agree": 3, "disagree": 0}, "mean_difference": -24.9, "mean_absolute_difference_as_percent_of_the_mean_size": 8.1, "mean_absolute_difference_in_changes_between_members_as_percent_of_their_mean_size": 8.6}, "one-shot HSE06 against r²SCAN+rVV10": {"on_each_member's_sign": {"agree": 3, "disagree": 0}, "on_each_pair's_order": {"agree": 3, "disagree": 0}, "mean_difference": -46.6, "mean_absolute_difference_as_percent_of_the_mean_size": 15.1, "mean_absolute_difference_in_changes_between_members_as_percent_of_their_mean_size": 13.0}}}, {"quantity": "the film's gap, in eV", "methods_and_checks": ["Single points, in VASP unless another code is named, on r²SCAN+rVV10 structures that the learned potential PET-MAD searched, at 0 K with static nuclei. One-shot HSE06 is HSE06's energy and levels on r²SCAN+rVV10's orbitals, without self-consistency. The crystals' ionisation energies in HSE06, one-shot or self-consistent, against 9 from photoemission on oxides and GaN: 7% off on average (our mark is 10%), and 3 are too large in size; the changes between them are 71% off (mark 50%), and 24 of 27 go the right way. This missed our marks. A search with twice the effort, from another seed, found a lower form, by over 0.02 J/m², in 0 of 40 bare films that keep their phase. The largest gain was 0.00 J/m², or 0% of their mean surface energy. The records give the forms so found, but a film with no such start may have missed as much. One-shot gaps are wider than self-consistent ones by 10% in TiO2, 32% in CeO2, and within 5% of them in our other compounds that had both."], "members": [{"member": "TiO2", "r²SCAN+rVV10": 2.92, "one-shot HSE06": 4.5}, {"member": "SnO2", "r²SCAN+rVV10": 1.27, "one-shot HSE06": 2.31}, {"member": "GeO2", "r²SCAN+rVV10": 2.98, "one-shot HSE06": 4.14}], "agreement": {"margin": 0.05, "one-shot HSE06 against r²SCAN+rVV10": {"on_each_member's_sign": {"agree": 3, "disagree": 0}, "on_each_pair's_order": {"agree": 2, "disagree": 1}, "mean_difference": 1.26, "mean_absolute_difference_as_percent_of_the_mean_size": 52.7, "mean_absolute_difference_in_changes_between_members_as_percent_of_their_mean_size": 31.6}}}, {"quantity": "the crystal's ionisation energy through the film's faces, as their mean, in eV", "methods_and_checks": ["Single points, in VASP unless another code is named, on r²SCAN+rVV10 structures that the learned potential PET-MAD searched, at 0 K with static nuclei. One-shot HSE06 is HSE06's energy and levels on r²SCAN+rVV10's orbitals, without self-consistency. The crystals' ionisation energies in HSE06, one-shot or self-consistent, against 9 from photoemission on oxides and GaN: 7% off on average (our mark is 10%), and 3 are too large in size; the changes between them are 71% off (mark 50%), and 24 of 27 go the right way. This missed our marks. A search with twice the effort, from another seed, found a lower form, by over 0.02 J/m², in 0 of 40 bare films that keep their phase. The largest gain was 0.00 J/m², or 0% of their mean surface energy. The records give the forms so found, but a film with no such start may have missed as much. One-shot gaps are wider than self-consistent ones by 10% in TiO2, 32% in CeO2, and within 5% of them in our other compounds that had both."], "members": [{"member": "TiO2", "r²SCAN+rVV10": 7.45, "one-shot HSE06": 8.12}, {"member": "SnO2", "r²SCAN+rVV10": 8.27, "one-shot HSE06": 9.13}, {"member": "GeO2", "r²SCAN+rVV10": 9.09, "one-shot HSE06": 9.93}], "agreement": {"margin": 0.05, "one-shot HSE06 against r²SCAN+rVV10": {"on_each_member's_sign": {"agree": 3, "disagree": 0}, "on_each_pair's_order": {"agree": 3, "disagree": 0}, "mean_difference": 0.79, "mean_absolute_difference_as_percent_of_the_mean_size": 9.6, "mean_absolute_difference_in_changes_between_members_as_percent_of_their_mean_size": 11.6}}}, {"quantity": "the mean surface stress, in N/m", "methods_and_checks": ["Single points, in VASP unless another code is named, on r²SCAN+rVV10 structures that the learned potential PET-MAD searched, at 0 K with static nuclei. One-shot HSE06 is HSE06's energy and levels on r²SCAN+rVV10's orbitals, without self-consistency. It hasn't been checked against measurements. A search with twice the effort, from another seed, found a lower form, by over 0.02 J/m², in 0 of 40 bare films that keep their phase. The largest gain was 0.00 J/m², or 0% of their mean surface energy. The records give the forms so found, but a film with no such start may have missed as much."], "members": [{"member": "TiO2", "r²SCAN+rVV10": 0.44}, {"member": "SnO2", "r²SCAN+rVV10": 2.87}, {"member": "GeO2", "r²SCAN+rVV10": -3.1}]}]}